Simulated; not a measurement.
{"formula": "Ac2ClF5", "space_group": "Immm", "property": "band gap", "method": {"name": "HSE06, without phonons or spin–orbit coupling, but for the values that name the coupling", "program": "dft"}, "notes": ["HSE06's band edges were sought on its k-mesh, at points where the ground state's bands lie at or near their edges, and where its own levels pointed to a narrower gap. So a place that symmetry doesn't fix is usually taken from those bands, and is only rough.", "The change that spin–orbit coupling makes to the gap is from HSE06 made self-consistent with it.", "Coordinates of k are in the reciprocal axes of the conventional cell."], "structure": {"cell": {"a": 4.203, "b": 7.548, "c": 9.749}, "sites": [["Ac", "4i", 0, 0, 0.2591], ["Cl", "2b", 0, 0.5, 0.5], ["F", "2c", 0.5, 0.5, 0], ["F", "8l", 0, 0.3215, 0.1875]], "relaxed_in": "r²SCAN", "starting_structure": "a calculated one from the Alexandria database"}, "values": {"band_gap_eV": 7.43, "gap_type": "indirect, but nearly direct", "valence_top_at": "near k = (0.29, 0, 0)", "conduction_bottom_at": "Γ", "least_direct_gap_eV": 7.44, "least_direct_gap_at": "Γ", "band_gap_with_spin_orbit_eV": 7.42, "gap_type_with_spin_orbit": "direct, or nearly so", "least_direct_gap_with_spin_orbit_eV": 7.42}, "ground_state": {"method": "r²SCAN", "program": "dft", "energy_above_hull_meV_per_atom": 51, "band_gap_eV": 6.64, "band_gap_with_spin_orbit_eV": 6.64, "magnetic_order": "none"}, "notes_on_the_results": {"on_the_method": {"known_error": "In our tests on 19 halides to which it gave over 6 eV, HSE06 was 2 eV narrower than the measured gap on average."}}, "run_times": {"this_property": ["HSE06 single point with band energies, 2 runs (8 atoms): 10 s (32 k-points, bands at 1 k-point) and 16 s (45 k-points, bands at 7 k-points) on 16 vCPUs (Intel Xeon).", "HSE06+SOC single point with band energies (8 atoms, 32 k-points, bands at 1 k-point): 5.4 min on 32 vCPUs (Intel Xeon).", "Together these used 3.0 vCPU-hours."]}}